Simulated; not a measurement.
{"formula": "Sc3Co8Zn", "space_group": "R3m", "property": "magnetocrystalline anisotropy and orbital moments", "method": {"name": "r²SCAN with spin–orbit coupling, in the projected form, by second variation, summed by tetrahedra, without the spins' canting", "program": "dft", "known_error": "On 20 ferromagnetic metals in our tests, given their measured structures and orders, it had the measured easy direction for 16 and the anisotropy constant within a factor of two for 10, but another order can reverse its sign. r²SCAN has no unique form for spins that can tilt. On 60 random magnets with small cells, in the DFT code but with smearing, older PAW data and coarser k-meshes, the spin–orbit part in its multicollinear form, which we trust less, differed from the projected form's by a median of 21%, and had the other sign for 6."}, "notes": ["The anisotropy field is 2K/M, the magnetic hardness is √(K/μ₀M²), and the bound on the energy product is for a coercivity as large as that field.", "The anisotropy is for 0 K, and includes the dipolar energy. We haven't tested the orbital moments against measurements.", "An element's sites are numbered as they come in the structure.", "The remaining notes are on the crystal's structure and ground state.", "r²SCAN can give a metal moments that are too large, or that the real one lacks, and can choose the wrong order."], "structure": {"cell": {"a": 4.841, "c": 23.645}, "sites": [["Sc", "3a", 0, 0, 0], ["Sc", "3a", 0, 0, 0.1287], ["Sc", "3a", 0, 0, 0.5094], ["Co", "3a", 0, 0, 0.3148], ["Co", "3a", 0, 0, 0.8162], ["Co", "9b", 0.1671, 0.8329, 0.3981], ["Co", "9b", 0.1642, 0.8358, 0.9004], ["Zn", "3a", 0, 0, 0.6308]], "relaxed_in": "r²SCAN", "starting_structure": "a calculated one from the Open Quantum Materials Database"}, "values": {"anisotropy_constant_MJ_per_m3": 0.37, "anisotropy_energy_meV_per_magnetic_atom": 0.047, "easy_axis": "c", "direction_is_clear_of_the_k_point_error": true, "anisotropy_field_T": 1.2, "magnetic_hardness_parameter": 0.91, "bound_on_the_energy_product_kJ_per_m3": 113, "spin_magnetisation_T": 0.76, "orbital_moments_μB": {"spins along c": {"Sc1": -0.016, "Sc2": -0.014, "Sc3": -0.017, "Co1": 0.086, "Co2": 0.088, "Co3": 0.08, "Co4": 0.082}, "spins along a": {"Sc1": -0.015, "Sc2": -0.014, "Sc3": -0.017, "Co1": 0.076, "Co2": 0.078, "Co3": 0.082, "Co4": 0.079}}}, "ground_state": {"method": "r²SCAN", "program": "dft", "energy_above_hull_meV_per_atom": 0, "magnetic_order": "ferromagnetic"}, "notes_on_the_results": {"notes": ["Spin–orbit coupling is added to the collinear state by second variation. In r²SCAN the spin moments within atomic spheres are Sc1 −0.37, Sc2 −0.42, Sc3 −0.37, Co1 1.75, Co2 1.65, Co3 1.71, Co4 1.63, Zn −0.06 μB. The magnetic atoms are taken to be those of Co1, Co2, Co3 and Co4.", "The easy axis is c. Spins at right angles to it, along a, cost 0.047 meV per magnetic atom more, so K = 0.374 MJ/m³, to within about 0.019 from the k-points and how they are summed.", "In meV per magnetic atom, the energy along a less that along c is made of +0.050 from spin–orbit coupling in second variation with smearing, −0.004 from removing the smearing and +0.000 from the dipolar fields between the atoms (without a sample's shape). Half the change in each element's spin–orbit energy is Sc +0.001, Co +0.046, Zn +0.002. That splits what two elements cause together equally between them, and would add up to the first part if second order were exact.", "Orbital moments are means over a site's atoms, projected on orthogonalised (Löwdin) atomic orbitals, in second variation, and positive where parallel to the atom's spin.", "The dipolar part is summed over the spin density of the run without spin–orbit coupling. It leaves out each atom's field on itself, taking an atom to be all the points that lie nearest to it. With touching spheres as the atoms, it would be +0.001 meV per magnetic atom, in place of +0.000.", "In its projected form, r²SCAN sees the spin density only along the direction that is being tested, so a tilt of the spins away from that direction has no exchange field. Symmetry lets the spins cant when they lie along some of these directions. The projected form leaves out the energy of that canting, which can exceed the whole anisotropy, and reverse its sign.", "The finest k-mesh has 6,912 points. The directions' energies are summed on it by tetrahedra, which have no smearing but converge more slowly with the k-mesh. The density, the spin and orbital moments and the elements' shares have a Gaussian smearing of 0.1 eV. The PAW data and the cutoff, of 561 eV, are the defaults of the DFT code."]}, "run_times": {"this_property": ["r²SCAN single point (12 atoms, 256 k-points, spin-polarised): 1.7 min on 4 vCPUs (Intel Xeon).", "NumPy and SciPy, dipolar sum over the spin density: 14 s on 4 vCPUs (Intel Xeon).", "r²SCAN single point with force-theorem magnetic anisotropy, continued from the converged state, 2 runs (12 atoms, 256 k-points, spin-polarised): 17 min (2,048-point k-mesh for the non-self-consistent bands) and 52 min (6,912-point k-mesh for the non-self-consistent bands) on 4 vCPUs (Intel Xeon).", "Together these used 4.7 vCPU-hours."]}}